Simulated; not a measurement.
{"formula": "Zr2TiNi2Pd2As4", "space_group": "Pm", "property": "relaxed structure and formation energy", "method": {"name": "r²SCAN", "program": "dft", "known_error": "On compounds other than oxides and halides in our tests, it missed measured formation enthalpies by 0.06 eV per atom and volumes by 1.6% on average. Its competing phases and elements may have used any of our builds. Put on one zero, their energies agreed within 0.13 meV per atom in nine of ten, but about one magnetic run in fifty ended in another state."}, "notes": ["A learned potential took the relaxation's first steps, and DFT finished it. No distortion of lower symmetry was looked for, except any that an order of spins or orbitals brings, so the crystal may be unstable against one.", "The hull is built from a list of measured and predicted phases of these elements, in the same method. Most of those were relaxed by a learned potential and then loosely by DFT, which in a few left the potential's cell as it was.", "In our tests the cohesive energies of 22 transition metals missed by 0.4 eV per atom on average, and a compound carries its elements' errors in proportion.", "The states at the Fermi level are averaged over about 0.1 eV.", "A label such as Zr1 counts that element's sites, in the structure's order.", "The formation energy is relative to ω-Zr (lower in r²SCAN than its usual form), ω-Ti (lower in r²SCAN than its usual form), ferromagnetic fcc Ni, fcc Pd (ferromagnetic in r²SCAN, unlike the real metal; the moments lower that metal by about 10 meV per Pd atom) and black As (not its usual form).", "Our list of phases has no other structure of this formula, so none was compared."], "values": {"formation_energy_eV_per_atom": -0.836, "energy_above_hull_meV_per_atom": 35, "cohesive_energy_eV_per_atom": 4.93, "band_gap_eV": 0.0, "states_at_fermi_level_per_eV_per_atom": 0.17, "unenhanced_sommerfeld_coefficient_mJ_per_K2_per_mol_of_atoms": 0.39, "density_g_per_cm3": 7.72, "volume_Å3_per_atom": 16.81, "magnetic_order": "none", "dimensions_of_bonding": 3, "is_polar": true, "nearest_neighbours_Å": {"Ni–As": 2.34, "Pd–As": 2.49, "Zr–As": 2.6, "Ti–As": 2.65}, "neighbours": {"Zr1": "5 As (1 at 2.60, 2 at 2.70 and 2 at 2.75 Å), 4 Ni (2 at 2.91 and 2 at 3.06 Å), 2 Pd at 2.95 and 3.18 Å and 2 Ti at 3.30 and 3.42 Å [1 more As at 3.55 Å]", "Zr2": "5 As (2 at 2.73, 1 at 2.80 and 2 at 2.86 Å), 2 Ni at 2.86 and 3.03 Å, 4 Pd (2 at 2.89 and 2 at 2.97 Å) and 2 Ti at 3.41 Å [1 more As at 3.81 Å]", "Ti": "5 As (1 at 2.65 and 4 at 2.66 Å), 2 Pd at 2.87 and 3.13 Å, 4 Ni (2 at 2.91 and 2 at 2.96 Å) and 4 Zr (1 at 3.30, 2 at 3.41 and 1 at 3.42 Å)", "Ni1": "4 As (1 at 2.37, 2 at 2.44 and 1 at 2.48 Å), 2 Pd at 2.74 Å, 3 Zr (1 at 2.86 and 2 at 3.06 Å) and 2 Ti at 2.91 Å [NiAs₄ tetrahedron, angles 94 to 117°]", "Ni2": "4 As (2 at 2.34, 1 at 2.40 and 1 at 2.69 Å), 2 Pd at 2.89 Å, 3 Zr (2 at 2.91 and 1 at 3.03 Å) and 2 Ti at 2.96 Å [NiAs₄ tetrahedron, uneven bonds, angles 95 to 115°]", "Pd1": "4 As (1 at 2.49 and 3 at 2.54 Å), 2 Ni at 2.89 Å, 3 Zr (1 at 2.95 and 2 at 2.97 Å) and 1 Ti at 3.13 Å [PdAs₄ tetrahedron, angles 98 to 121°]", "Pd2": "4 As (2 at 2.52, 1 at 2.58 and 1 at 2.60 Å), 2 Ni at 2.74 Å, 1 Ti at 2.87 Å and 3 Zr (2 at 2.89 and 1 at 3.18 Å) [PdAs₄ tetrahedron, angles 99 to 119°]", "As1": "2 Ni at 2.44 Å, 2 Pd at 2.49 and 2.60 Å and 3 Zr (1 at 2.60 and 2 at 2.86 Å)", "As2": "2 Ni at 2.34 Å, 2 Pd at 2.54 and 2.58 Å, 1 Ti at 2.65 Å and 2 Zr at 2.73 Å", "As3": "2 Ni at 2.37 and 2.69 Å, 2 Pd at 2.54 Å, 2 Ti at 2.66 Å and 3 Zr (2 at 2.75 and 1 at 2.80 Å)", "As4": "2 Ni at 2.40 and 2.48 Å, 2 Pd at 2.52 Å, 2 Ti at 2.66 Å and 2 Zr at 2.70 Å"}, "shortest_distances_of_other_pairs_Å": {"Zr–Zr": 3.83, "Ti–Ti": 3.83, "Ni–Ni": 3.83, "Pd–Pd": 3.83}, "lowest_mixture_of_other_formulas": [{"formula": "Zr3Pd4As4", "space_group": "Pm", "share_of_atoms": 0.485, "formation_energy_eV_per_atom": -0.934, "structure_is_from": "OQMD"}, {"formula": "Ti3Ni4As4", "space_group": "Pm", "share_of_atoms": 0.333, "formation_energy_eV_per_atom": -0.76, "structure_is_from": "OQMD"}, {"formula": "Zr2Ni3As3", "space_group": "Pnma", "share_of_atoms": 0.147, "formation_energy_eV_per_atom": -0.861, "structure_is_from": "OQMD"}, {"formula": "Zr2NiAs2", "space_group": "P6_3/mmc", "share_of_atoms": 0.028, "formation_energy_eV_per_atom": -1.142, "structure_is_from": "the Materials Project"}, {"formula": "ZrPd3", "space_group": "P6_3/mmc", "share_of_atoms": 0.007, "formation_energy_eV_per_atom": -0.847, "structure_is_from": "the Materials Project"}], "energy_above_that_mixture_meV_per_atom": 35}, "structure": {"cell": {"a": 6.469, "b": 3.826, "c": 7.472, "beta": 90.72}, "sites": [["Zr", "1a", 0, 0, 0], ["Zr", "1b", 0.4436, 0.5, 0.5035], ["Ti", "1a", 0.5081, 0, 0.8775], ["Ni", "1b", 0.3401, 0.5, 0.1299], ["Ni", "1b", 0.8215, 0.5, 0.7476], ["Pd", "1a", 0.1216, 0, 0.6215], ["Pd", "1a", 0.6089, 0, 0.2527], ["As", "1a", 0.2117, 0, 0.2987], ["As", "1a", 0.7315, 0, 0.5828], ["As", "1b", 0.2284, 0.5, 0.8263], ["As", "1b", 0.7126, 0.5, 0.053]], "relaxed_in": "r²SCAN", "before_relaxation": {"source": "a calculated one from the Open Quantum Materials Database", "space_group": "Pm", "cell": {"a": 6.461, "b": 3.852, "c": 7.539, "beta": 90.58}, "sites": [["Zr", "1a", 0, 0, 0], ["Zr", "1b", 0.442, 0.5, 0.5048], ["Ti", "1a", 0.5084, 0, 0.8764], ["Ni", "1b", 0.3356, 0.5, 0.1323], ["Ni", "1b", 0.82, 0.5, 0.7469], ["Pd", "1a", 0.1201, 0, 0.6231], ["Pd", "1a", 0.6092, 0, 0.2529], ["As", "1a", 0.2061, 0, 0.3011], ["As", "1a", 0.7311, 0, 0.5806], ["As", "1b", 0.2294, 0.5, 0.8272], ["As", "1b", 0.7113, 0.5, 0.0539]]}}, "notes_on_the_results": {"notes": ["Through its 5 As, Zr1 shares edges with 2 Zr, 2 Ti, 4 Ni and 2 Pd, and corners with 4 Zr (Zr–As–Zr 133 to 136°), 4 Ti, 2 Ni and 6 Pd. Through its 5 As, Zr2 shares edges with 2 Zr, 2 Ti, 2 Ni and 4 Pd, and corners with 4 Zr (Zr–As–Zr 133 to 136°), 6 Ni and 2 Pd. Through its 5 As, Ti shares edges with 4 Zr, 2 Ti, 4 Ni and 2 Pd, and corners with 4 Zr, 2 Ni and 6 Pd. Through its 4 As, Ni1 shares edges with 3 Zr, 2 Ti and 2 Pd, and corners with 5 Zr, 4 Ni (Ni–As–Ni 103 to 121°) and 4 Pd. Through its 4 As, Ni2 shares edges with 3 Zr, 2 Ti and 2 Pd, and corners with 3 Zr, 2 Ti, 4 Ni (Ni–As–Ni 109 to 121°) and 4 Pd. Through its 4 As, Pd1 shares edges with 3 Zr, 1 Ti and 2 Ni, and corners with 5 Zr, 3 Ti, 4 Ni and 4 Pd (Pd–As–Pd 98 to 114°). Through its 4 As, Pd2 shares edges with 3 Zr, 1 Ti and 2 Ni, and corners with 3 Zr, 3 Ti, 4 Ni and 4 Pd (Pd–As–Pd 99 to 114°).", "No lower state came from starting with parallel or opposed spins.", "It has no gap, as the valence and conduction bands overlap, by at least 0.43 eV."]}, "run_times": {"relaxation_and_ground_state": ["The learned potential PET-OMat, first guess at the structure, which DFT may not use (11 atoms): 9 s on 4 vCPUs (AMD EPYC).", "r²SCAN single point, 4 runs (11 atoms): from 26 s (54 k-points, spin-polarised) to 46 s (192 k-points, light settings) on 4 vCPUs (Intel Xeon), summing to 2.6 min.", "r²SCAN single point, 8 runs: from 13 s (11 atoms, 168 k-points, spin-polarised, light settings) to 37 s (22 atoms, 96 k-points, spin-polarised, light settings) on 16 vCPUs (AMD EPYC), summing to 3.2 min.", "r²SCAN relaxation (11 atoms, 210 k-points, 6 steps): 22 s on 16 vCPUs (AMD EPYC).", "r²SCAN single point with band energies, 3 runs (11 atoms, 240 k-points): from 13 s (bands at 31 k-points) to 66 s (bands at 1,108 k-points) on 16 vCPUs (AMD EPYC), summing to 1.8 min.", "r²SCAN single point with band energies (11 atoms, 240 k-points, bands at 10 k-points): 23 s on 4 vCPUs (AMD EPYC).", "Together these used 99 vCPU-minutes."]}}